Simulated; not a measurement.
{"material": "amorphous SiO₂/largely crystalline HfO₂ with an oxide layer of 75% Sc and 25% Ag", "family": "dipole layers between amorphous silica and largely crystalline hafnia", "design": {"dopant": "Sc", "codopant": "Ag", "share": 25}, "added_cations_1e14_per_cm2": {"Ag": 1.81, "Sc": 5.44}, "method": "Learned potentials made this structure. NEP89 quenched the two films, and PET-MAD relaxed them, and then, with every mass set to 25 u, melted the middle of the stack at 5000 K, held it at 3200 K for 4.5 ps, cooled it to 1400 K in 9 ps and then to 100 K, and relaxed it. r²SCAN at 500 eV (PAW, Γ point, dipole correction) then relaxed it for up to 12 steps, towards 0.12 eV/Å. Atoms tagged 0 stayed where the potentials put them, and those tagged 2 moved as one body. The undoped stacks' and crystalline oxides' values were calculated beforehand in the DFT code, with the same PAW files. A threshold shift is the vacuum step of a blank, which is the same stack with a layer of HfO₂, less this stack's.", "check_against_measurements": "This method missed its check: for six elements, differences between mean shifts were 0.32 V off, where 0.25 was allowed and predicting no change gives 0.44. That supports a large change's direction, and not its size. The other quantities are unchecked. No measured shift was compared for Ag. Measured with Sc alone, in other stacks: −0.05 V for a whole film of its oxide, with fixed charge taken out (Adachi et al., ECS Transactions 11(4), 157, 2007).", "limits": "There is no silicon channel, gate metal or fixed charge, and the layer was put at the interface by hand. The potentials have no explicit long-range electrostatics. PET-MAD's energies favour large dipoles more than r²SCAN's do, so it probably exaggerates differences between layers. The slab's free faces can set its gap. The melt's height is fixed by an assumed volume for each oxide, which the added thickness mostly repeats.", "note": "This is one small glass. Its step scatters from glass to glass by 0.6 to 1.2 V, depending on the layer, so only the mean of many is a prediction. A state's shares are as the DFT code divides it among the atoms, and another division would give other shares.", "zero_of_the_shifts": "The blank only adds HfO₂ to HfO₂, which should shift nothing, yet its vacuum step lies 0.26 ± 0.05 V from that of the stack with no layer, for an unknown cause. So the zero of these shifts is unsure by about that much, and those from the blank were mostly more negative than the measured ones.", "threshold_shift_of_all_cells_V": {"mean": -0.388, "standard_error": 0.074, "cells": 125, "mean_from_the_stack_with_no_layer": -0.122}, "r2SCAN": {"vacuum_step_hafnia_less_silica_eV": -0.785, "slab_gap_eV": 3.32, "highest_filled_state_shares": {"O": 0.44, "Si": 0.01, "Hf": 0.01, "Sc": 0.02, "Ag": 0.52}, "lowest_empty_state_shares": {"O": 0.37, "Si": 0.02, "Hf": 0.03, "Sc": 0.17, "Ag": 0.42}, "threshold_shift_V": -0.842, "largest_force_left_eV_per_angstrom": 0.071, "dopants": {"Ag": {"effective_coordination_number": 2.8, "oxygen_bond_angstrom": 2.265, "share_of_its_oxygens_on_Si": 0.67, "share_of_its_oxygens_on_Hf": 0.83}, "Sc": {"effective_coordination_number": 4.82, "oxygen_bond_angstrom": 2.072, "share_of_its_oxygens_on_Si": 0.35, "share_of_its_oxygens_on_Hf": 0.73}}, "Si_O_Si_bridges": 42, "oxygens_on_one_Si": 12, "O_O_bonds": 0}, "structure_from_the_learned_potentials": {"cell_angstrom": [10.5, 10.5, 29.0], "elements": "O O O Si O Si Si Si O O O O O O Si O Si Si O O O O O O Si O Si O O Si Si Si O Si O O O Si Si O O O O O O O O Si O O O Si O Si O O O O O O Si O Si O Si O Si O Si O Si O O O O O O O Hf O O O O O O Hf Hf Hf O Hf O Hf O O Hf O O O O O O O O O O Hf O O Hf O O O O Hf O Hf Hf O O O O Hf O Hf O O Hf O O O Hf Hf O O Hf Hf Hf Hf O Hf Hf O O Hf Sc Sc O O O Sc Sc O O Sc O O O O Ag O Ag Sc", "tags": "101000111111111001111000110001010101111100111011101011100000001001110000112112112122122211111222121211211222112211112222212112211111212222212221111111111111111111", "positions_angstrom": [[7.228, 6.435, 10.732], [4.009, 0.845, 5.944], [0.514, 6.699, 12.887], [4.506, 9.771, 6.059], [3.148, 3.468, 6.411], [2.521, 4.906, 7.008], [3.247, 5.274, 10.04], [9.283, 2.919, 9.477], [4.573, 0.316, 12.192], [8.715, 4.611, 13.761], [0.183, 0.602, 12.455], [8.797, 6.896, 14.829], [1.955, 5.851, 10.784], [4.003, 4.024, 13.611], [5.911, 10.201, 11.46], [4.399, 2.02, 8.304], [7.486, 9.611, 6.25], [4.952, 3.186, 9.32], [5.021, 7.883, 16.362], [3.67, 3.676, 10.322], [6.513, 8.74, 11.867], [7.993, 0.663, 6.109], [10.472, 0.589, 6.493], [8.596, 8.468, 5.836], [5.179, 4.321, 14.719], [5.879, 4.562, 9.118], [9.773, 7.464, 6.392], [3.448, 8.718, 5.348], [9.188, 4.302, 8.521], [9.808, 7.526, 13.665], [3.411, 1.947, 7.006], [9.734, 3.44, 14.206], [0.634, 7.739, 5.502], [0.665, 2.045, 11.864], [2.069, 1.305, 7.665], [2.42, 8.353, 12.016], [0.056, 3.839, 15.564], [7.78, 7.916, 11.238], [7.947, 5.482, 14.898], [8.174, 3.041, 10.643], [2.666, 6.396, 6.3], [0.243, 10.16, 8.889], [8.586, 8.674, 10.01], [2.295, 1.832, 11.904], [8.781, 7.796, 12.453], [9.349, 5.873, 6.319], [5.668, 9.969, 9.872], [1.38, 7.22, 11.578], [0.469, 7.907, 10.422], [8.902, 1.745, 8.387], [5.716, 2.178, 10.293], [9.834, 4.478, 7.033], [4.503, 6.05, 10.691], [6.952, 2.318, 11.381], [0.133, 2.548, 10.354], [1.863, 9.152, 7.188], [10.144, 7.732, 7.969], [6.03, 9.548, 5.477], [9.42, 3.087, 6.227], [0.948, 4.583, 7.182], [9.185, 1.55, 6.787], [3.348, 5.159, 8.365], [5.902, 6.082, 9.866], [7.209, 9.273, 7.813], [2.166, 7.961, 6.073], [7.181, 0.74, 11.73], [10.09, 8.667, 9.321], [8.781, 2.156, 14.527], [1.078, 0.036, 7.549], [4.611, 9.432, 7.656], [5.838, 8.989, 8.611], [5.655, 7.423, 9.0], [8.363, 0.711, 19.645], [3.36, 2.711, 18.297], [1.72, 4.218, 23.6], [5.59, 9.359, 18.326], [5.882, 2.889, 15.022], [4.159, 0.709, 23.65], [7.199, 2.419, 19.479], [0.391, 2.466, 18.075], [1.755, 2.472, 21.643], [8.188, 4.873, 16.38], [1.719, 0.718, 23.596], [6.972, 7.713, 23.601], [0.525, 0.745, 19.962], [5.597, 4.212, 22.127], [0.348, 4.215, 22.124], [8.265, 5.961, 23.224], [1.057, 4.201, 20.046], [7.125, 1.711, 15.918], [5.977, 2.518, 17.866], [1.671, 6.071, 19.498], [7.61, 10.421, 15.035], [4.162, 4.211, 23.651], [5.596, 0.71, 22.128], [9.41, 0.714, 23.652], [2.818, 10.07, 17.548], [1.757, 9.463, 21.642], [6.346, 5.47, 14.538], [9.412, 4.213, 23.65], [8.388, 4.206, 19.202], [3.008, 7.88, 19.37], [9.728, 2.466, 21.834], [5.506, 0.521, 16.404], [8.306, 7.531, 19.255], [8.263, 9.461, 23.226], [9.733, 9.466, 21.837], [4.48, 2.461, 21.837], [4.652, 7.451, 18.236], [3.386, 5.592, 18.555], [7.007, 5.964, 21.641], [9.731, 5.964, 21.831], [0.395, 9.539, 18.152], [4.732, 4.179, 18.028], [5.993, 5.882, 18.029], [9.691, 4.067, 17.495], [8.262, 2.463, 23.227], [4.482, 9.46, 21.834], [7.008, 9.458, 21.644], [6.971, 4.215, 23.597], [1.721, 7.712, 23.594], [7.208, 9.401, 19.489], [1.758, 5.96, 21.638], [9.749, 0.701, 18.13], [0.532, 7.723, 19.949], [4.482, 5.961, 21.834], [0.346, 0.717, 22.127], [5.861, 7.583, 20.026], [3.094, 0.682, 19.852], [5.821, 4.13, 19.978], [1.949, 9.57, 19.484], [1.82, 2.346, 19.544], [9.413, 7.711, 23.647], [5.867, 0.808, 19.961], [0.348, 7.712, 22.122], [5.6, 7.71, 22.127], [3.012, 5.96, 23.223], [3.012, 2.462, 23.226], [4.162, 7.71, 23.651], [7.229, 5.884, 19.586], [3.013, 9.46, 23.225], [7.005, 2.461, 21.644], [6.968, 0.712, 23.597], [1.414, 9.543, 16.134], [9.468, 0.197, 14.265], [6.41, 9.261, 16.338], [0.877, 7.724, 16.52], [10.399, 8.899, 14.253], [8.429, 2.187, 17.438], [4.228, 2.625, 12.185], [9.977, 7.752, 17.973], [4.328, 4.609, 16.09], [2.457, 10.266, 14.511], [2.416, 10.243, 12.587], [0.245, 3.179, 12.964], [10.396, 0.401, 16.065], [0.124, 5.74, 18.129], [8.212, 9.564, 17.656], [3.876, 1.311, 15.053], [6.181, 3.13, 12.491], [2.206, 4.168, 15.305], [4.495, 0.779, 18.323]]}, "structure_after_r2SCAN": {"cell_angstrom": [10.5, 10.5, 29.0], "elements": "O O O Si O Si Si Si O O O O O O Si O Si Si O O O O O O Si O Si O O Si Si Si O Si O O O Si Si O O O O O O O O Si O O O Si O Si O O O O O O Si O Si O Si O Si O Si O Si O O O O O O O Hf O O O O O O Hf Hf Hf O Hf O Hf O O Hf O O O O O O O O O O Hf O O Hf O O O O Hf O Hf Hf O O O O Hf O Hf O O Hf O O O Hf Hf O O Hf Hf Hf Hf O Hf Hf O O Hf Sc Sc O O O Sc Sc O O Sc O O O O Ag O Ag Sc", "tags": "101000111111111001111000110001010101111100111011101011100000001001110000112112112122122211111222121211211222112211112222212112211111212222212221111111111111111111", "positions_angstrom": [[7.322, 6.396, 10.636], [4.009, 0.845, 5.944], [0.676, 6.508, 12.74], [4.506, 9.771, 6.059], [3.148, 3.468, 6.411], [2.521, 4.906, 7.008], [3.402, 5.154, 10.018], [9.421, 2.906, 9.43], [4.757, 0.289, 12.161], [9.115, 4.491, 13.572], [0.413, 0.435, 12.129], [9.09, 6.706, 14.804], [2.072, 5.676, 10.726], [4.255, 3.992, 13.487], [6.075, 10.154, 11.436], [4.399, 2.02, 8.304], [7.486, 9.611, 6.25], [5.189, 3.149, 9.194], [5.52, 7.478, 16.02], [3.949, 3.581, 10.274], [6.667, 8.699, 11.859], [7.993, 0.663, 6.109], [10.472, 0.589, 6.493], [8.596, 8.468, 5.836], [5.531, 4.098, 14.517], [5.949, 4.621, 8.95], [9.773, 7.464, 6.392], [3.448, 8.718, 5.348], [9.188, 4.302, 8.521], [10.013, 7.325, 13.552], [3.411, 1.947, 7.006], [10.079, 3.25, 13.946], [0.634, 7.739, 5.502], [0.895, 1.886, 11.551], [2.069, 1.305, 7.665], [2.61, 8.183, 11.84], [0.46, 3.54, 15.291], [7.894, 7.825, 11.224], [8.305, 5.24, 14.764], [8.529, 2.983, 10.767], [2.666, 6.396, 6.3], [0.243, 10.16, 8.889], [8.697, 8.661, 10.058], [2.51, 1.644, 11.558], [8.868, 7.558, 12.439], [9.349, 5.873, 6.319], [5.685, 9.934, 9.885], [1.529, 7.072, 11.454], [0.599, 7.813, 10.337], [8.902, 1.745, 8.387], [6.325, 2.16, 9.704], [9.834, 4.478, 7.033], [4.621, 5.968, 10.686], [7.143, 2.257, 11.11], [0.374, 2.482, 10.083], [1.863, 9.152, 7.188], [10.144, 7.732, 7.969], [6.03, 9.548, 5.477], [9.42, 3.087, 6.227], [0.948, 4.583, 7.182], [9.185, 1.55, 6.787], [3.348, 5.159, 8.365], [5.975, 6.065, 9.803], [7.209, 9.273, 7.813], [2.166, 7.961, 6.073], [7.323, 0.711, 11.593], [10.166, 8.641, 9.328], [9.099, 1.988, 14.262], [1.078, 0.036, 7.549], [4.611, 9.432, 7.656], [5.838, 8.989, 8.611], [5.655, 7.423, 9.0], [8.831, 0.318, 19.362], [3.823, 2.276, 17.997], [2.226, 3.786, 23.249], [5.98, 8.961, 17.982], [6.201, 2.61, 14.634], [4.665, 0.277, 23.299], [7.682, 2.012, 19.143], [0.84, 2.05, 17.744], [2.261, 2.039, 21.292], [8.597, 4.517, 16.179], [2.225, 0.286, 23.246], [7.478, 7.28, 23.25], [0.98, 0.306, 19.601], [6.102, 3.78, 21.776], [0.854, 3.782, 21.774], [8.771, 5.529, 22.874], [1.498, 3.766, 19.7], [7.445, 1.453, 15.638], [6.44, 2.131, 17.515], [2.142, 5.646, 19.178], [7.964, 10.209, 14.706], [4.668, 3.779, 23.3], [6.102, 0.278, 21.777], [9.915, 0.282, 23.302], [3.161, 9.719, 17.177], [2.263, 9.03, 21.292], [6.724, 5.211, 14.36], [9.918, 3.781, 23.299], [8.875, 3.809, 18.931], [3.431, 7.477, 18.902], [10.234, 2.033, 21.484], [5.852, 0.188, 16.059], [8.76, 7.151, 18.776], [8.769, 9.028, 22.875], [10.239, 9.034, 21.486], [4.986, 2.028, 21.486], [5.133, 7.031, 17.877], [3.877, 5.158, 18.348], [7.512, 5.531, 21.29], [10.237, 5.531, 21.48], [0.746, 9.092, 17.771], [5.191, 3.761, 17.811], [6.463, 5.456, 17.719], [10.145, 3.643, 17.229], [8.768, 2.03, 22.876], [4.987, 9.028, 21.484], [7.514, 9.025, 21.293], [7.477, 3.783, 23.246], [2.227, 7.279, 23.243], [7.622, 9.039, 19.121], [2.263, 5.527, 21.287], [10.154, 0.302, 17.792], [1.008, 7.302, 19.601], [4.988, 5.528, 21.483], [0.851, 0.284, 21.776], [6.35, 7.183, 19.671], [3.535, 0.221, 19.516], [6.312, 3.7, 19.65], [2.35, 9.137, 19.102], [2.266, 1.908, 19.202], [9.919, 7.279, 23.296], [6.336, 0.39, 19.593], [0.854, 7.28, 21.771], [6.106, 7.278, 21.776], [3.518, 5.528, 22.872], [3.517, 2.03, 22.875], [4.667, 7.278, 23.3], [7.727, 5.512, 19.231], [3.519, 9.027, 22.874], [7.511, 2.029, 21.294], [7.474, 0.279, 23.246], [1.734, 9.22, 15.774], [9.797, 0.034, 13.974], [6.821, 8.952, 15.988], [1.272, 7.347, 16.037], [10.665, 8.716, 14.002], [8.852, 1.83, 17.148], [4.288, 2.53, 12.168], [10.461, 7.247, 17.535], [4.749, 4.291, 15.926], [2.695, 10.121, 14.211], [2.623, 10.098, 12.303], [0.559, 3.002, 12.688], [10.757, 0.134, 15.762], [0.647, 5.319, 17.768], [8.517, 9.34, 17.29], [4.188, 1.07, 14.808], [6.171, 3.083, 12.037], [2.579, 3.921, 15.143], [4.897, 0.354, 17.991]]}, "run_times": ["melt and quench of 2 cells with the learned potential PET-MAD, 64 runs (162 atoms): 1,986 to 4,595 s each on 4 vCPUs (AMD EPYC, Intel Xeon).", "r²SCAN relaxation, 125 runs (162 atoms): 136 to 668 s each on 16 vCPUs (AMD EPYC, Intel Xeon).", "HSE06 single point, 4 runs (162 atoms): 524 to 683 s each on 16 vCPUs (AMD EPYC)."]}